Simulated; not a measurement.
{"material": "amorphous Al₀.₇Y₀.₃O₁.₅ on GaN", "family": "amorphous insulators on GaN and silicon carbide", "design": {"channel": "GaN", "host": "Al", "guest": "Y", "share": 0.3, "nitrogen": 0}, "what": "one periodic stack of amorphous Al₀.₇Y₀.₃O₁.₅ and GaN(0001), with two interfaces", "formula": "Al35Ga120Y15H18N120O84", "method": "Quenched from the melt with the learned potential PET-MAD, and partly relaxed in r²SCAN with the channel's inner planes held. The barriers use this stack's line-up, HSE06 edges for the channel, and dielectric-dependent PBE0 edges for the vibrating glass. The channel is two mirrored halves, whose backs are capped with hydrogen and face each other across a gap.", "check_against_measurements": {"summary": "Barriers for holes were compared with 18 photoemission values from three groups, mostly of simple oxides on GaN. A change of insulator within one group's values was 0.63 eV off, against 1.03 eV for predicting no change, but among the metal oxides alone it was hardly better than predicting no change. Barriers for electrons failed the same check (1.6 eV off, no better than no change), and oxynitrides, the interface's own dipole and the other properties are unchecked.", "properties": {"barrier for holes": {"bar": "missed, with an error in a change of 0.63 eV, where 0.5 was allowed and predicting no change gives 1.03", "least_change_taken_as_resolved": "0.65 eV"}}, "failed": {"barrier for electrons": "an error in a change of 1.63 eV, against a bar of 0.50 and 1.60 for predicting no change"}}, "known_limit": "Against 12 measured cases on GaN and SiC, ten of this method's conduction edges were within about 0.8 eV, as often high as low. MgO's was about 3 eV too low, and that of an oxide of Al and Ti 1.5 eV too high. So a change in the barrier for electrons between insulators was no better than predicting none.", "caveats": ["By our own rule, a cell is partly crystallised if its cations' strongest Bragg peak is over half a perfect crystal's. Glassy ones have 0.15 to 0.4 of it, and some lie between.", "The hybrid's gaps of these glasses can miss those of real films by about 2 eV either way. Silica's is 9.9 eV against a measured 8.9 (Afanas'ev and Stesmans, 2000), and MgO's barriers on GaN are 2.3 eV for holes and 0.1 for electrons, against a measured 1.2 and 2.8 (Supardan and colleagues, 2019)."], "against_photoemission": "This very pair wasn't compared. In the check's Al₂O₃ on GaN, the insulator's conduction edge over the channel's valence edge is 0.13 eV above the median of 3 series of measurements (whose values span 0.8 eV), and the barrier for holes is within 0.1 eV of the median of 2 series of measurements (whose values span 0.8 eV). This design may miss by another amount.", "quench_ps": 13.8, "partly_crystallised": false, "strongest_bragg_peak_of_the_cations": 0.192, "barriers_ev": {"electrons": 2.089, "holes": 1.339}, "r2scan_gap_at_one_k_point_ev": 1.871, "largest_force_left_ev_angstrom": 0.112, "structure_from_learned_potential": {"lattice_angstrom": [[9.567, 5.524, 0.0], [-9.567, 5.524, 0.0], [0.0, 0.0, 46.216]], "sites_fractional": [["Ga", 0.0006, 0.4992, 0.6052], ["Ga", 0.1652, 0.8313, 0.6073], ["Ga", 0.0053, 0.0002, 0.6075], ["Ga", 0.1705, 0.3323, 0.6072], ["Ga", 0.3369, 0.6651, 0.6082], ["Ga", 0.3296, 0.1624, 0.606], ["Ga", 0.5007, 0.5044, 0.6077], ["Ga", 0.6719, 0.8431, 0.6099], ["Ga", 0.4872, 0.9916, 0.6073], ["Ga", 0.6597, 0.3294, 0.6055], ["Ga", 0.8346, 0.6733, 0.6076], ["Ga", 0.8384, 0.166, 0.6064], ["N", 0.1682, 0.6664, 0.5935], ["N", 0.3284, 0.9966, 0.5919], ["N", 0.1661, 0.1658, 0.5925], ["N", 0.334, 0.4994, 0.5929], ["N", 0.503, 0.8343, 0.5941], ["N", 0.4959, 0.3339, 0.593], ["N", 0.6678, 0.6731, 0.5945], ["N", 0.8378, 0.0012, 0.5934], ["N", 0.6649, 0.1607, 0.5948], ["N", 0.8309, 0.5008, 0.5941], ["N", 0.0013, 0.8329, 0.5928], ["N", 0.0009, 0.3326, 0.5926], ["Ga", 0.1678, 0.6674, 0.5511], ["Ga", 0.3326, 0.9994, 0.5504], ["Ga", 0.1662, 0.1664, 0.5508], ["Ga", 0.3334, 0.5, 0.5511], ["Ga", 0.5009, 0.8332, 0.5516], ["Ga", 0.4988, 0.3337, 0.5508], ["Ga", 0.6667, 0.668, 0.5517], ["Ga", 0.8337, 0.9994, 0.5512], ["Ga", 0.6663, 0.1652, 0.5514], ["Ga", 0.8331, 0.5007, 0.5511], ["Ga", 0.0005, 0.8335, 0.5509], ["Ga", 0.0005, 0.3329, 0.5506], ["N", 0.0, 0.5, 0.537], ["N", 0.1667, 0.8333, 0.537], ["N", 0.0, 0.0, 0.537], ["N", 0.1667, 0.3333, 0.537], ["N", 0.3333, 0.6667, 0.537], ["N", 0.3333, 0.1667, 0.537], ["N", 0.5, 0.5, 0.537], ["N", 0.6667, 0.8333, 0.537], ["N", 0.5, 0.0, 0.537], ["N", 0.6667, 0.3333, 0.537], ["N", 0.8333, 0.6667, 0.537], ["N", 0.8333, 0.1667, 0.537], ["Ga", 0.0, 0.5, 0.4947], ["Ga", 0.1667, 0.8333, 0.4947], ["Ga", 0.0, 0.0, 0.4947], ["Ga", 0.1667, 0.3333, 0.4947], ["Ga", 0.3333, 0.6667, 0.4947], ["Ga", 0.3333, 0.1667, 0.4947], ["Ga", 0.5, 0.5, 0.4947], ["Ga", 0.6667, 0.8333, 0.4947], ["Ga", 0.5, 0.0, 0.4947], ["Ga", 0.6667, 0.3333, 0.4947], ["Ga", 0.8333, 0.6667, 0.4947], ["Ga", 0.8333, 0.1667, 0.4947], ["N", 0.1667, 0.6667, 0.4809], ["N", 0.3333, 1.0, 0.4809], ["N", 0.1667, 0.1667, 0.4809], ["N", 0.3333, 0.5, 0.4809], ["N", 0.5, 0.8333, 0.4809], ["N", 0.5, 0.3333, 0.4809], ["N", 0.6667, 0.6667, 0.4809], ["N", 0.8333, 1.0, 0.4809], ["N", 0.6667, 0.1667, 0.4809], ["N", 0.8333, 0.5, 0.4809], ["N", 0.0, 0.8333, 0.4809], ["N", 1.0, 0.3333, 0.4809], ["Ga", 0.1667, 0.6667, 0.4385], ["Ga", 0.3333, 1.0, 0.4385], ["Ga", 0.1667, 0.1667, 0.4385], ["Ga", 0.3333, 0.5, 0.4385], ["Ga", 0.5, 0.8333, 0.4385], ["Ga", 0.5, 0.3333, 0.4385], ["Ga", 0.6667, 0.6667, 0.4385], ["Ga", 0.8333, 1.0, 0.4385], ["Ga", 0.6667, 0.1667, 0.4385], ["Ga", 0.8333, 0.5, 0.4385], ["Ga", 0.0, 0.8333, 0.4385], ["Ga", 1.0, 0.3333, 0.4385], ["N", 0.0, 0.5, 0.4247], ["N", 0.1667, 0.8333, 0.4247], ["N", 0.0, 0.0, 0.4247], ["N", 0.1667, 0.3333, 0.4247], ["N", 0.3333, 0.6667, 0.4247], ["N", 0.3333, 0.1667, 0.4247], ["N", 0.5, 0.5, 0.4247], ["N", 0.6667, 0.8333, 0.4247], ["N", 0.5, 0.0, 0.4247], ["N", 0.6667, 0.3333, 0.4247], ["N", 0.8333, 0.6667, 0.4247], ["N", 0.8333, 0.1667, 0.4247], ["Ga", 0.0, 0.5, 0.3823], ["Ga", 0.1667, 0.8333, 0.3823], ["Ga", 0.0, 0.0, 0.3823], ["Ga", 0.1667, 0.3333, 0.3823], ["Ga", 0.3333, 0.6667, 0.3823], ["Ga", 0.3333, 0.1667, 0.3823], ["Ga", 0.5, 0.5, 0.3823], ["Ga", 0.6667, 0.8333, 0.3823], ["Ga", 0.5, 0.0, 0.3823], ["Ga", 0.6667, 0.3333, 0.3823], ["Ga", 0.8333, 0.6667, 0.3823], ["Ga", 0.8333, 0.1667, 0.3823], ["N", 0.1667, 0.6667, 0.3685], ["N", 0.3333, 1.0, 0.3685], ["N", 0.1667, 0.1667, 0.3685], ["N", 0.3333, 0.5, 0.3685], ["N", 0.5, 0.8333, 0.3685], ["N", 0.5, 0.3333, 0.3685], ["N", 0.6667, 0.6667, 0.3685], ["N", 0.8333, 1.0, 0.3685], ["N", 0.6667, 0.1667, 0.3685], ["N", 0.8333, 0.5, 0.3685], ["N", 0.0, 0.8333, 0.3685], ["N", 1.0, 0.3333, 0.3685], ["H", 0.3333, 1.0, 0.3464], ["H", 0.1667, 0.1667, 0.3464], ["H", 0.3333, 0.5, 0.3464], ["H", 0.5, 0.8333, 0.3464], ["H", 0.6667, 0.6667, 0.3464], ["H", 0.6667, 0.1667, 0.3464], ["H", 0.8333, 0.5, 0.3464], ["H", 0.0, 0.8333, 0.3464], ["H", 1.0, 0.3333, 0.3464], ["Ga", 0.001, 0.498, 0.9986], ["Ga", 0.1689, 0.837, 0.0007], ["Ga", 0.0004, 0.9972, 0.0025], ["Ga", 0.1643, 0.3291, 0.9991], ["Ga", 0.331, 0.6602, 0.0006], ["Ga", 0.3381, 0.1671, 0.0009], ["Ga", 0.502, 0.4981, 0.0016], ["Ga", 0.6646, 0.8275, 0.0008], ["Ga", 0.4989, 0.9942, 0.9995], ["Ga", 0.6704, 0.3342, 0.0024], ["Ga", 0.8387, 0.6668, 0.9986], ["Ga", 0.8309, 0.1632, 0.0013], ["N", 0.1668, 0.6669, 0.0125], ["N", 0.3364, 0.0007, 0.0144], ["N", 0.1699, 0.1668, 0.0133], ["N", 0.3318, 0.4931, 0.0141], ["N", 0.4969, 0.828, 0.0142], ["N", 0.5017, 0.3331, 0.0148], ["N", 0.6698, 0.6631, 0.0138], ["N", 0.8311, 0.9952, 0.0144], ["N", 0.6641, 0.1627, 0.0139], ["N", 0.8389, 0.5012, 0.0139], ["N", 0.0025, 0.8331, 0.0151], ["N", 0.0002, 0.3314, 0.0138], ["Ga", 0.1664, 0.6666, 0.0557], ["Ga", 0.334, 0.0, 0.0564], ["Ga", 0.1675, 0.1675, 0.0562], ["Ga", 0.3329, 0.4987, 0.0564], ["Ga", 0.4995, 0.8328, 0.0563], ["Ga", 0.5001, 0.3334, 0.0568], ["Ga", 0.6679, 0.6664, 0.0561], ["Ga", 0.8327, 0.9991, 0.0566], ["Ga", 0.666, 0.1657, 0.0563], ["Ga", 0.8351, 0.5012, 0.0561], ["Ga", 0.0001, 0.8328, 0.0567], ["Ga", 0.0004, 0.3336, 0.056], ["N", 0.0, 0.5, 0.07], ["N", 0.1667, 0.8333, 0.07], ["N", 0.0, 0.0, 0.07], ["N", 0.1667, 0.3333, 0.07], ["N", 0.3333, 0.6667, 0.07], ["N", 0.3333, 0.1667, 0.07], ["N", 0.5, 0.5, 0.07], ["N", 0.6667, 0.8333, 0.07], ["N", 0.5, 0.0, 0.07], ["N", 0.6667, 0.3333, 0.07], ["N", 0.8333, 0.6667, 0.07], ["N", 0.8333, 0.1667, 0.07], ["Ga", 0.0, 0.5, 0.1124], ["Ga", 0.1667, 0.8333, 0.1124], ["Ga", 0.0, 0.0, 0.1124], ["Ga", 0.1667, 0.3333, 0.1124], ["Ga", 0.3333, 0.6667, 0.1124], ["Ga", 0.3333, 0.1667, 0.1124], ["Ga", 0.5, 0.5, 0.1124], ["Ga", 0.6667, 0.8333, 0.1124], ["Ga", 0.5, 0.0, 0.1124], ["Ga", 0.6667, 0.3333, 0.1124], ["Ga", 0.8333, 0.6667, 0.1124], ["Ga", 0.8333, 0.1667, 0.1124], ["N", 0.1667, 0.6667, 0.1262], ["N", 0.3333, 1.0, 0.1262], ["N", 0.1667, 0.1667, 0.1262], ["N", 0.3333, 0.5, 0.1262], ["N", 0.5, 0.8333, 0.1262], ["N", 0.5, 0.3333, 0.1262], ["N", 0.6667, 0.6667, 0.1262], ["N", 0.8333, 1.0, 0.1262], ["N", 0.6667, 0.1667, 0.1262], ["N", 0.8333, 0.5, 0.1262], ["N", 0.0, 0.8333, 0.1262], ["N", 1.0, 0.3333, 0.1262], ["Ga", 0.1667, 0.6667, 0.1686], ["Ga", 0.3333, 1.0, 0.1686], ["Ga", 0.1667, 0.1667, 0.1686], ["Ga", 0.3333, 0.5, 0.1686], ["Ga", 0.5, 0.8333, 0.1686], ["Ga", 0.5, 0.3333, 0.1686], ["Ga", 0.6667, 0.6667, 0.1686], ["Ga", 0.8333, 1.0, 0.1686], ["Ga", 0.6667, 0.1667, 0.1686], ["Ga", 0.8333, 0.5, 0.1686], ["Ga", 0.0, 0.8333, 0.1686], ["Ga", 1.0, 0.3333, 0.1686], ["N", 0.0, 0.5, 0.1824], ["N", 0.1667, 0.8333, 0.1824], ["N", 0.0, 0.0, 0.1824], ["N", 0.1667, 0.3333, 0.1824], ["N", 0.3333, 0.6667, 0.1824], ["N", 0.3333, 0.1667, 0.1824], ["N", 0.5, 0.5, 0.1824], ["N", 0.6667, 0.8333, 0.1824], ["N", 0.5, 0.0, 0.1824], ["N", 0.6667, 0.3333, 0.1824], ["N", 0.8333, 0.6667, 0.1824], ["N", 0.8333, 0.1667, 0.1824], ["Ga", 0.0, 0.5, 0.2248], ["Ga", 0.1667, 0.8333, 0.2248], ["Ga", 0.0, 0.0, 0.2248], ["Ga", 0.1667, 0.3333, 0.2248], ["Ga", 0.3333, 0.6667, 0.2248], ["Ga", 0.3333, 0.1667, 0.2248], ["Ga", 0.5, 0.5, 0.2248], ["Ga", 0.6667, 0.8333, 0.2248], ["Ga", 0.5, 0.0, 0.2248], ["Ga", 0.6667, 0.3333, 0.2248], ["Ga", 0.8333, 0.6667, 0.2248], ["Ga", 0.8333, 0.1667, 0.2248], ["N", 0.1667, 0.6667, 0.2386], ["N", 0.3333, 1.0, 0.2386], ["N", 0.1667, 0.1667, 0.2386], ["N", 0.3333, 0.5, 0.2386], ["N", 0.5, 0.8333, 0.2386], ["N", 0.5, 0.3333, 0.2386], ["N", 0.6667, 0.6667, 0.2386], ["N", 0.8333, 1.0, 0.2386], ["N", 0.6667, 0.1667, 0.2386], ["N", 0.8333, 0.5, 0.2386], ["N", 0.0, 0.8333, 0.2386], ["N", 1.0, 0.3333, 0.2386], ["H", 0.3333, 1.0, 0.2607], ["H", 0.1667, 0.1667, 0.2607], ["H", 0.3333, 0.5, 0.2607], ["H", 0.5, 0.8333, 0.2607], ["H", 0.6667, 0.6667, 0.2607], ["H", 0.6667, 0.1667, 0.2607], ["H", 0.8333, 0.5, 0.2607], ["H", 0.0, 0.8333, 0.2607], ["H", 1.0, 0.3333, 0.2607], ["O", 0.7436, 0.8483, 0.8314], ["O", 0.787, 0.3103, 0.6961], ["O", 0.4421, 0.8676, 0.7553], ["O", 0.6583, 0.9207, 0.8808], ["Al", 0.5238, 0.1672, 0.8968], ["Al", 0.9374, 0.708, 0.8852], ["Al", 0.4841, 0.6407, 0.9469], ["O", 0.527, 0.6471, 0.8592], ["Y", 0.6098, 0.0552, 0.7827], ["Y", 0.4139, 0.3223, 0.6732], ["Al", 0.3189, 0.3246, 0.7475], ["O", 0.8015, 0.0843, 0.7557], ["Al", 0.1031, 0.2881, 0.7117], ["Al", 0.9515, 0.2452, 0.7724], ["Al", 0.3069, 0.0633, 0.7867], ["O", 0.8525, 0.1538, 0.856], ["O", 0.9126, 0.8881, 0.7762], ["Al", 0.366, 0.5993, 0.8836], ["O", 0.0313, 0.4211, 0.849], ["O", 0.117, 0.7771, 0.7483], ["Al", 0.1438, 0.5556, 0.8223], ["O", 0.8573, 0.8554, 0.6915], ["O", 0.1544, 0.9564, 0.6926], ["Al", 0.2608, 0.7638, 0.7678], ["Al", 0.9558, 0.169, 0.8866], ["Y", 0.6436, 0.1348, 0.6669], ["Y", 0.5793, 0.4825, 0.8723], ["O", 0.5677, 0.9557, 0.8249], ["O", 0.9349, 0.5474, 0.8945], ["O", 0.3815, 0.1816, 0.9603], ["Y", 0.8441, 0.9252, 0.736], ["O", 0.3843, 0.2177, 0.8623], ["O", 0.2039, 0.5494, 0.9065], ["Al", 0.0006, 0.8304, 0.6699], ["O", 0.1281, 0.3079, 0.9572], ["O", 0.3262, 0.0495, 0.7463], ["Y", 0.6513, 0.9611, 0.9281], ["O", 0.8286, 0.1455, 0.9618], ["O", 0.0046, 0.0046, 0.9618], ["O", 0.7677, 0.6909, 0.8825], ["Y", 0.1943, 0.6582, 0.6743], ["Al", 0.6667, 0.0434, 0.855], ["O", 0.5696, 0.1342, 0.8621], ["O", 0.988, 0.159, 0.8035], ["Al", 0.5101, 0.2171, 0.8368], ["Al", 0.2131, 0.4906, 0.7684], ["O", 0.2842, 0.6479, 0.7947], ["Al", 0.1579, 0.4775, 0.9422], ["O", 0.9551, 0.1253, 0.7008], ["O", 0.0329, 0.8532, 0.9092], ["O", 0.0174, 0.6009, 0.81], ["O", 0.3128, 0.1415, 0.6455], ["O", 0.1799, 0.8902, 0.9612], ["Al", 0.3084, 0.0003, 0.6665], ["O", 0.9742, 0.3212, 0.9055], ["O", 0.0886, 0.4224, 0.6936], ["O", 0.4879, 0.6991, 0.9125], ["O", 0.1597, 0.8336, 0.6481], ["O", 0.2473, 0.3323, 0.8287], ["Y", 0.6351, 0.6907, 0.6781], ["Al", 0.6566, 0.5018, 0.7322], ["Al", 0.7627, 0.7868, 0.7979], ["O", 0.6222, 0.7961, 0.9621], ["Y", 0.8092, 0.4885, 0.6682], ["O", 0.3163, 0.6012, 0.9616], ["O", 0.259, 0.8844, 0.7942], ["O", 0.4723, 0.9729, 0.9598], ["O", 0.6404, 0.4906, 0.694], ["O", 0.36, 0.4324, 0.8869], ["O", 0.197, 0.6035, 0.7443], ["O", 0.3248, 0.8599, 0.7013], ["O", 0.3434, 0.6691, 0.647], ["Al", 0.5215, 0.6688, 0.7482], ["O", 0.5693, 0.342, 0.9104], ["O", 0.643, 0.314, 0.645], ["Al", 0.0122, 0.8551, 0.9464], ["O", 0.2711, 0.303, 0.7094], ["O", 0.6209, 0.187, 0.7462], ["O", 0.7036, 0.8848, 0.6504], ["O", 0.9974, 0.4787, 0.6457], ["O", 0.8872, 0.0529, 0.9155], ["Al", 0.5214, 0.3475, 0.947], ["Y", 0.0338, 0.8059, 0.8064], ["Al", 0.4807, 0.8784, 0.7176], ["O", 0.8064, 0.2502, 0.8032], ["Al", 0.9457, 0.2687, 0.8259], ["O", 0.7964, 0.6536, 0.8069], ["O", 0.1762, 0.041, 0.8202], ["O", 0.6054, 0.7635, 0.7805], ["Y", 0.7936, 0.4606, 0.7996], ["O", 0.6393, 0.3927, 0.8376], ["O", 0.4983, 0.4902, 0.9591], ["Al", 0.3462, 0.0115, 0.9461], ["O", 0.4514, 0.148, 0.6924], ["O", 0.9936, 0.6633, 0.6914], ["O", 0.6442, 0.0238, 0.707], ["Y", 0.8179, 0.3648, 0.9296], ["O", 0.3546, 0.0364, 0.9084], ["O", 0.3798, 0.5041, 0.7598], ["Al", 0.2693, 0.2955, 0.8632], ["O", 0.0407, 0.7966, 0.8552], ["Al", 0.2139, 0.9076, 0.7229], ["Al", 0.0179, 0.3378, 0.6596], ["Y", 0.1786, 0.9981, 0.873], ["O", 0.1566, 0.3216, 0.6465], ["O", 0.6562, 0.1554, 0.9156], ["O", 0.8631, 0.1696, 0.6491], ["Y", 0.4755, 0.7357, 0.8214], ["O", 0.6723, 0.3616, 0.9633], ["O", 0.0789, 0.4085, 0.7956], ["O", 0.1099, 0.1606, 0.8778], ["O", 0.5086, 0.515, 0.6475], ["O", 0.2643, 0.2014, 0.7767], ["Al", 0.0501, 0.482, 0.8845], ["O", 0.1261, 0.3072, 0.7508], ["O", 0.7886, 0.5044, 0.7529], ["Y", 0.9836, 0.5469, 0.7314], ["O", 0.846, 0.6883, 0.6479], ["O", 0.4781, 0.1526, 0.802], ["O", 0.4919, 0.3462, 0.7402], ["Al", 0.9746, 0.1388, 0.9473], ["O", 0.0129, 0.4815, 0.9585], ["O", 0.8819, 0.6993, 0.9607], ["O", 0.4484, 0.9877, 0.6467], ["O", 0.5018, 0.7316, 0.7134], ["O", 0.2831, 0.633, 0.8519], ["O", 0.6709, 0.6669, 0.7353], ["Al", 0.158, 0.1841, 0.807], ["Al", 0.8802, 0.0089, 0.6678], ["Al", 0.697, 0.7925, 0.8666], ["O", 0.9128, 0.3353, 0.7457], ["Al", 0.4789, 0.1837, 0.7299], ["Al", 0.7662, 0.1969, 0.7268], ["O", 0.998, 0.979, 0.6472]]}, "structure_after_r2scan": {"lattice_angstrom": [[9.567, 5.524, 0.0], [-9.567, 5.524, 0.0], [0.0, 0.0, 46.216]], "sites_fractional": [["Ga", 0.0018, 0.5018, 0.6052], ["Ga", 0.1666, 0.8338, 0.6073], ["Ga", 0.0059, 0.0018, 0.6072], ["Ga", 0.1713, 0.3344, 0.6069], ["Ga", 0.3372, 0.6673, 0.6084], ["Ga", 0.3311, 0.1647, 0.606], ["Ga", 0.5021, 0.5066, 0.6077], ["Ga", 0.673, 0.845, 0.6096], ["Ga", 0.4889, 0.9944, 0.6075], ["Ga", 0.662, 0.3321, 0.6055], ["Ga", 0.8357, 0.6752, 0.6075], ["Ga", 0.8396, 0.1682, 0.6063], ["N", 0.1693, 0.6688, 0.5935], ["N", 0.3299, 0.9987, 0.592], ["N", 0.1671, 0.1674, 0.5924], ["N", 0.3351, 0.502, 0.5929], ["N", 0.5036, 0.8363, 0.5942], ["N", 0.4974, 0.3359, 0.593], ["N", 0.6691, 0.6753, 0.5943], ["N", 0.8389, 0.0034, 0.5932], ["N", 0.6662, 0.1627, 0.5946], ["N", 0.8327, 0.5033, 0.5938], ["N", 0.0026, 0.8349, 0.5927], ["N", 0.0018, 0.3349, 0.5926], ["Ga", 0.1679, 0.6677, 0.5512], ["Ga", 0.3327, 0.9996, 0.5505], ["Ga", 0.1664, 0.1666, 0.5508], ["Ga", 0.3336, 0.5004, 0.5512], ["Ga", 0.5009, 0.8335, 0.5518], ["Ga", 0.4989, 0.3339, 0.551], ["Ga", 0.6669, 0.6683, 0.5518], ["Ga", 0.8338, 0.9997, 0.5512], ["Ga", 0.6664, 0.1652, 0.5515], ["Ga", 0.8334, 0.5011, 0.5512], ["Ga", 0.0007, 0.8337, 0.551], ["Ga", 0.0005, 0.3332, 0.5507], ["N", 0.0, 0.5, 0.537], ["N", 0.1667, 0.8333, 0.537], ["N", 0.0, 0.0, 0.537], ["N", 0.1667, 0.3333, 0.537], ["N", 0.3333, 0.6667, 0.537], ["N", 0.3333, 0.1667, 0.537], ["N", 0.5, 0.5, 0.537], ["N", 0.6667, 0.8333, 0.537], ["N", 0.5, 0.0, 0.537], ["N", 0.6667, 0.3333, 0.537], ["N", 0.8333, 0.6667, 0.537], ["N", 0.8333, 0.1667, 0.537], ["Ga", 0.0, 0.5, 0.4947], ["Ga", 0.1667, 0.8333, 0.4947], ["Ga", 0.0, 0.0, 0.4947], ["Ga", 0.1667, 0.3333, 0.4947], ["Ga", 0.3333, 0.6667, 0.4947], ["Ga", 0.3333, 0.1667, 0.4947], ["Ga", 0.5, 0.5, 0.4947], ["Ga", 0.6667, 0.8333, 0.4947], ["Ga", 0.5, 0.0, 0.4947], ["Ga", 0.6667, 0.3333, 0.4947], ["Ga", 0.8333, 0.6667, 0.4947], ["Ga", 0.8333, 0.1667, 0.4947], ["N", 0.1667, 0.6667, 0.4809], ["N", 0.3333, 1.0, 0.4809], ["N", 0.1667, 0.1667, 0.4809], ["N", 0.3333, 0.5, 0.4809], ["N", 0.5, 0.8333, 0.4809], ["N", 0.5, 0.3333, 0.4809], ["N", 0.6667, 0.6667, 0.4809], ["N", 0.8333, 1.0, 0.4809], ["N", 0.6667, 0.1667, 0.4809], ["N", 0.8333, 0.5, 0.4809], ["N", 0.0, 0.8333, 0.4809], ["N", 1.0, 0.3333, 0.4809], ["Ga", 0.1667, 0.6667, 0.4385], ["Ga", 0.3333, 1.0, 0.4385], ["Ga", 0.1667, 0.1667, 0.4385], ["Ga", 0.3333, 0.5, 0.4385], ["Ga", 0.5, 0.8333, 0.4385], ["Ga", 0.5, 0.3333, 0.4385], ["Ga", 0.6667, 0.6667, 0.4385], ["Ga", 0.8333, 1.0, 0.4385], ["Ga", 0.6667, 0.1667, 0.4385], ["Ga", 0.8333, 0.5, 0.4385], ["Ga", 0.0, 0.8333, 0.4385], ["Ga", 1.0, 0.3333, 0.4385], ["N", 0.0, 0.5, 0.4247], ["N", 0.1667, 0.8333, 0.4247], ["N", 0.0, 0.0, 0.4247], ["N", 0.1667, 0.3333, 0.4247], ["N", 0.3333, 0.6667, 0.4247], ["N", 0.3333, 0.1667, 0.4247], ["N", 0.5, 0.5, 0.4247], ["N", 0.6667, 0.8333, 0.4247], ["N", 0.5, 0.0, 0.4247], ["N", 0.6667, 0.3333, 0.4247], ["N", 0.8333, 0.6667, 0.4247], ["N", 0.8333, 0.1667, 0.4247], ["Ga", 0.0, 0.5, 0.3823], ["Ga", 0.1667, 0.8333, 0.3823], ["Ga", 0.0, 0.0, 0.3823], ["Ga", 0.1667, 0.3333, 0.3823], ["Ga", 0.3333, 0.6667, 0.3823], ["Ga", 0.3333, 0.1667, 0.3823], ["Ga", 0.5, 0.5, 0.3823], ["Ga", 0.6667, 0.8333, 0.3823], ["Ga", 0.5, 0.0, 0.3823], ["Ga", 0.6667, 0.3333, 0.3823], ["Ga", 0.8333, 0.6667, 0.3823], ["Ga", 0.8333, 0.1667, 0.3823], ["N", 0.1667, 0.6667, 0.3685], ["N", 0.3333, 1.0, 0.3685], ["N", 0.1667, 0.1667, 0.3685], ["N", 0.3333, 0.5, 0.3685], ["N", 0.5, 0.8333, 0.3685], ["N", 0.5, 0.3333, 0.3685], ["N", 0.6667, 0.6667, 0.3685], ["N", 0.8333, 1.0, 0.3685], ["N", 0.6667, 0.1667, 0.3685], ["N", 0.8333, 0.5, 0.3685], ["N", 0.0, 0.8333, 0.3685], ["N", 1.0, 0.3333, 0.3685], ["H", 0.3333, 1.0, 0.3464], ["H", 0.1667, 0.1667, 0.3464], ["H", 0.3333, 0.5, 0.3464], ["H", 0.5, 0.8333, 0.3464], ["H", 0.6667, 0.6667, 0.3464], ["H", 0.6667, 0.1667, 0.3464], ["H", 0.8333, 0.5, 0.3464], ["H", 0.0, 0.8333, 0.3464], ["H", 1.0, 0.3333, 0.3464], ["Ga", 0.9985, 0.4982, 0.9983], ["Ga", 0.1664, 0.8379, 0.0002], ["Ga", 0.998, 0.9981, 0.002], ["Ga", 0.1618, 0.3301, 0.9985], ["Ga", 0.3287, 0.6612, 0.0001], ["Ga", 0.3358, 0.1682, 0.0006], ["Ga", 0.4994, 0.4993, 0.001], ["Ga", 0.6624, 0.8283, 0.0002], ["Ga", 0.496, 0.9946, 0.9991], ["Ga", 0.6677, 0.3355, 0.002], ["Ga", 0.8364, 0.6678, 0.9983], ["Ga", 0.8282, 0.164, 0.001], ["N", 0.1648, 0.6679, 0.0123], ["N", 0.334, 0.0016, 0.0142], ["N", 0.1677, 0.1679, 0.013], ["N", 0.3296, 0.494, 0.0139], ["N", 0.4948, 0.8287, 0.014], ["N", 0.4994, 0.3345, 0.0146], ["N", 0.6675, 0.6639, 0.0136], ["N", 0.829, 0.9959, 0.0142], ["N", 0.6616, 0.1638, 0.0136], ["N", 0.8369, 0.5021, 0.0137], ["N", 0.0008, 0.8343, 0.0148], ["N", 0.9984, 0.332, 0.0138], ["Ga", 0.1662, 0.6668, 0.0555], ["Ga", 0.3337, 0.0002, 0.0562], ["Ga", 0.1673, 0.1677, 0.0559], ["Ga", 0.3326, 0.4987, 0.0562], ["Ga", 0.4992, 0.833, 0.0561], ["Ga", 0.4998, 0.3337, 0.0567], ["Ga", 0.6676, 0.6665, 0.0559], ["Ga", 0.8324, 0.9991, 0.0564], ["Ga", 0.6657, 0.1658, 0.0561], ["Ga", 0.8349, 0.5013, 0.0559], ["Ga", 0.9999, 0.833, 0.0565], ["Ga", 0.0002, 0.3337, 0.0559], ["N", 0.0, 0.5, 0.07], ["N", 0.1667, 0.8333, 0.07], ["N", 0.0, 0.0, 0.07], ["N", 0.1667, 0.3333, 0.07], ["N", 0.3333, 0.6667, 0.07], ["N", 0.3333, 0.1667, 0.07], ["N", 0.5, 0.5, 0.07], ["N", 0.6667, 0.8333, 0.07], ["N", 0.5, 0.0, 0.07], ["N", 0.6667, 0.3333, 0.07], ["N", 0.8333, 0.6667, 0.07], ["N", 0.8333, 0.1667, 0.07], ["Ga", 0.0, 0.5, 0.1124], ["Ga", 0.1667, 0.8333, 0.1124], ["Ga", 0.0, 0.0, 0.1124], ["Ga", 0.1667, 0.3333, 0.1124], ["Ga", 0.3333, 0.6667, 0.1124], ["Ga", 0.3333, 0.1667, 0.1124], ["Ga", 0.5, 0.5, 0.1124], ["Ga", 0.6667, 0.8333, 0.1124], ["Ga", 0.5, 0.0, 0.1124], ["Ga", 0.6667, 0.3333, 0.1124], ["Ga", 0.8333, 0.6667, 0.1124], ["Ga", 0.8333, 0.1667, 0.1124], ["N", 0.1667, 0.6667, 0.1262], ["N", 0.3333, 1.0, 0.1262], ["N", 0.1667, 0.1667, 0.1262], ["N", 0.3333, 0.5, 0.1262], ["N", 0.5, 0.8333, 0.1262], ["N", 0.5, 0.3333, 0.1262], ["N", 0.6667, 0.6667, 0.1262], ["N", 0.8333, 1.0, 0.1262], ["N", 0.6667, 0.1667, 0.1262], ["N", 0.8333, 0.5, 0.1262], ["N", 0.0, 0.8333, 0.1262], ["N", 1.0, 0.3333, 0.1262], ["Ga", 0.1667, 0.6667, 0.1686], ["Ga", 0.3333, 1.0, 0.1686], ["Ga", 0.1667, 0.1667, 0.1686], ["Ga", 0.3333, 0.5, 0.1686], ["Ga", 0.5, 0.8333, 0.1686], ["Ga", 0.5, 0.3333, 0.1686], ["Ga", 0.6667, 0.6667, 0.1686], ["Ga", 0.8333, 1.0, 0.1686], ["Ga", 0.6667, 0.1667, 0.1686], ["Ga", 0.8333, 0.5, 0.1686], ["Ga", 0.0, 0.8333, 0.1686], ["Ga", 1.0, 0.3333, 0.1686], ["N", 0.0, 0.5, 0.1824], ["N", 0.1667, 0.8333, 0.1824], ["N", 0.0, 0.0, 0.1824], ["N", 0.1667, 0.3333, 0.1824], ["N", 0.3333, 0.6667, 0.1824], ["N", 0.3333, 0.1667, 0.1824], ["N", 0.5, 0.5, 0.1824], ["N", 0.6667, 0.8333, 0.1824], ["N", 0.5, 0.0, 0.1824], ["N", 0.6667, 0.3333, 0.1824], ["N", 0.8333, 0.6667, 0.1824], ["N", 0.8333, 0.1667, 0.1824], ["Ga", 0.0, 0.5, 0.2248], ["Ga", 0.1667, 0.8333, 0.2248], ["Ga", 0.0, 0.0, 0.2248], ["Ga", 0.1667, 0.3333, 0.2248], ["Ga", 0.3333, 0.6667, 0.2248], ["Ga", 0.3333, 0.1667, 0.2248], ["Ga", 0.5, 0.5, 0.2248], ["Ga", 0.6667, 0.8333, 0.2248], ["Ga", 0.5, 0.0, 0.2248], ["Ga", 0.6667, 0.3333, 0.2248], ["Ga", 0.8333, 0.6667, 0.2248], ["Ga", 0.8333, 0.1667, 0.2248], ["N", 0.1667, 0.6667, 0.2386], ["N", 0.3333, 1.0, 0.2386], ["N", 0.1667, 0.1667, 0.2386], ["N", 0.3333, 0.5, 0.2386], ["N", 0.5, 0.8333, 0.2386], ["N", 0.5, 0.3333, 0.2386], ["N", 0.6667, 0.6667, 0.2386], ["N", 0.8333, 1.0, 0.2386], ["N", 0.6667, 0.1667, 0.2386], ["N", 0.8333, 0.5, 0.2386], ["N", 0.0, 0.8333, 0.2386], ["N", 1.0, 0.3333, 0.2386], ["H", 0.3333, 1.0, 0.2607], ["H", 0.1667, 0.1667, 0.2607], ["H", 0.3333, 0.5, 0.2607], ["H", 0.5, 0.8333, 0.2607], ["H", 0.6667, 0.6667, 0.2607], ["H", 0.6667, 0.1667, 0.2607], ["H", 0.8333, 0.5, 0.2607], ["H", 0.0, 0.8333, 0.2607], ["H", 1.0, 0.3333, 0.2607], ["O", 0.7408, 0.8552, 0.8313], ["O", 0.7895, 0.3175, 0.6965], ["O", 0.4413, 0.8765, 0.7554], ["O", 0.6512, 0.9251, 0.8803], ["Al", 0.517, 0.1707, 0.8963], ["Al", 0.931, 0.7121, 0.8851], ["Al", 0.4785, 0.6421, 0.9463], ["O", 0.5215, 0.6521, 0.8589], ["Y", 0.6091, 0.0661, 0.7829], ["Y", 0.4101, 0.3276, 0.6733], ["Al", 0.3163, 0.3322, 0.748], ["O", 0.8025, 0.0943, 0.7555], ["Al", 0.1014, 0.2913, 0.7118], ["Al", 0.9522, 0.2542, 0.7724], ["Al", 0.3034, 0.0711, 0.7868], ["O", 0.8488, 0.1585, 0.856], ["O", 0.9087, 0.8945, 0.7757], ["Al", 0.3598, 0.6036, 0.8833], ["O", 0.0241, 0.429, 0.8487], ["O", 0.1167, 0.7878, 0.748], ["Al", 0.1395, 0.5629, 0.822], ["O", 0.857, 0.8596, 0.6912], ["O", 0.1552, 0.9637, 0.6921], ["Al", 0.2592, 0.7729, 0.7678], ["Al", 0.9506, 0.1721, 0.8865], ["Y", 0.6469, 0.1425, 0.6676], ["Y", 0.5738, 0.4883, 0.8725], ["O", 0.5638, 0.9625, 0.8247], ["O", 0.9264, 0.5503, 0.8944], ["O", 0.3772, 0.1828, 0.96], ["Y", 0.8422, 0.933, 0.7355], ["O", 0.3807, 0.2215, 0.863], ["O", 0.1972, 0.5537, 0.9062], ["Al", 0.0021, 0.8355, 0.6696], ["O", 0.1215, 0.3087, 0.9567], ["O", 0.3244, 0.0592, 0.7462], ["Y", 0.6433, 0.9612, 0.9275], ["O", 0.823, 0.1463, 0.9615], ["O", 0.9997, 0.0061, 0.9614], ["O", 0.7622, 0.6967, 0.8822], ["Y", 0.1956, 0.6612, 0.6757], ["Al", 0.6628, 0.0503, 0.8548], ["O", 0.5677, 0.1426, 0.8617], ["O", 0.9849, 0.1668, 0.8037], ["Al", 0.5061, 0.2245, 0.8368], ["Al", 0.2103, 0.4994, 0.7682], ["O", 0.2809, 0.6559, 0.7946], ["Al", 0.1513, 0.479, 0.9417], ["O", 0.9553, 0.1291, 0.7004], ["O", 0.0279, 0.8568, 0.9089], ["O", 0.0145, 0.6073, 0.8079], ["O", 0.3168, 0.1467, 0.6453], ["O", 0.1747, 0.8906, 0.9608], ["Al", 0.311, 0.0051, 0.6666], ["O", 0.9689, 0.325, 0.905], ["O", 0.0887, 0.4247, 0.6933], ["O", 0.4809, 0.7033, 0.9123], ["O", 0.1622, 0.839, 0.648], ["O", 0.2441, 0.3365, 0.8296], ["Y", 0.6331, 0.695, 0.6784], ["Al", 0.6524, 0.5104, 0.7324], ["Al", 0.7594, 0.7944, 0.7977], ["O", 0.6165, 0.7968, 0.9617], ["Y", 0.8108, 0.4943, 0.6689], ["O", 0.3106, 0.6012, 0.9612], ["O", 0.2559, 0.8928, 0.794], ["O", 0.4672, 0.9739, 0.9595], ["O", 0.6404, 0.4965, 0.6943], ["O", 0.3542, 0.4369, 0.8872], ["O", 0.1953, 0.6128, 0.7439], ["O", 0.3265, 0.8718, 0.701], ["O", 0.3399, 0.6717, 0.6472], ["Al", 0.517, 0.6774, 0.7479], ["O", 0.5643, 0.3451, 0.9102], ["O", 0.6497, 0.3204, 0.6448], ["Al", 0.007, 0.8566, 0.946], ["O", 0.2696, 0.3075, 0.71], ["O", 0.6191, 0.1958, 0.7463], ["O", 0.705, 0.887, 0.6499], ["O", 0.9987, 0.4822, 0.6456], ["O", 0.8805, 0.0551, 0.9152], ["Al", 0.5166, 0.3489, 0.9467], ["Y", 0.03, 0.8119, 0.8061], ["Al", 0.4804, 0.888, 0.7178], ["O", 0.802, 0.258, 0.8038], ["Al", 0.9414, 0.2754, 0.8261], ["O", 0.7931, 0.6611, 0.8067], ["O", 0.1721, 0.047, 0.8205], ["O", 0.6015, 0.769, 0.7805], ["Y", 0.7878, 0.467, 0.7996], ["O", 0.6323, 0.4009, 0.8375], ["O", 0.4931, 0.4913, 0.9586], ["Al", 0.3412, 0.0125, 0.9457], ["O", 0.4536, 0.1573, 0.6926], ["O", 0.9953, 0.6705, 0.6916], ["O", 0.6458, 0.0312, 0.7078], ["Y", 0.8109, 0.3652, 0.9291], ["O", 0.3493, 0.0382, 0.9081], ["O", 0.3764, 0.5122, 0.7594], ["Al", 0.2645, 0.2977, 0.864], ["O", 0.0361, 0.7987, 0.8551], ["Al", 0.2142, 0.9177, 0.7228], ["Al", 0.0209, 0.3418, 0.6593], ["Y", 0.1735, 0.9992, 0.8728], ["O", 0.1603, 0.3263, 0.6461], ["O", 0.6485, 0.1568, 0.9153], ["O", 0.8655, 0.1736, 0.6487], ["Y", 0.4716, 0.7431, 0.8212], ["O", 0.6675, 0.3639, 0.963], ["O", 0.0788, 0.4156, 0.7958], ["O", 0.104, 0.1627, 0.878], ["O", 0.5101, 0.5195, 0.6473], ["O", 0.2594, 0.2082, 0.7771], ["Al", 0.0432, 0.4871, 0.8844], ["O", 0.1231, 0.3152, 0.7507], ["O", 0.785, 0.5164, 0.7532], ["Y", 0.9799, 0.5583, 0.7326], ["O", 0.8484, 0.6927, 0.6476], ["O", 0.475, 0.1612, 0.802], ["O", 0.4898, 0.3547, 0.7409], ["Al", 0.9683, 0.1393, 0.947], ["O", 0.0066, 0.4822, 0.9582], ["O", 0.8747, 0.7023, 0.9603], ["O", 0.453, 0.9949, 0.6469], ["O", 0.4956, 0.7381, 0.713], ["O", 0.2775, 0.6387, 0.8518], ["O", 0.6655, 0.6757, 0.7343], ["Al", 0.1539, 0.1902, 0.8076], ["Al", 0.8807, 0.0118, 0.6676], ["Al", 0.6915, 0.7976, 0.8662], ["O", 0.9094, 0.3469, 0.7472], ["Al", 0.4777, 0.1932, 0.7301], ["Al", 0.7661, 0.2069, 0.7277], ["O", 0.9987, 0.9828, 0.6468]]}, "definitions": "The barrier for holes is the channel's valence edge less the insulator's, and that for electrons is the insulator's conduction edge less the channel's. By our own rule, the glass's valence edge passes over one filled level for every 20 anions, which in oxides usually puts it 0.2 to 0.7 eV under the highest, and with nitrogen can put it further. Its conduction edge passes over up to as many empty levels that are spread over fewer than ten atoms.", "run_times": ["r²SCAN and HSE06 on the channel's crystal (4 atoms): 11 s on 16 vCPUs (Intel Xeon).", "melt, quench and vibrations of the glass with PET-MAD, 6 runs (115 atoms): 1,015 to 2,264 s each on 4 vCPUs (AMD EPYC, Intel Xeon).", "r²SCAN relaxation of the glass in the DFT code, 6 runs (115 atoms): 102 to 998 s each on 16 vCPUs (AMD EPYC, Intel Xeon).", "levels of the glass in the DFT code, once with HSE06 and twice with dielectric-dependent PBE0, 6 runs (115 atoms): 194 to 282 s each on 16 vCPUs (AMD EPYC, Intel Xeon).", "melt and quench of the insulator on the channel with PET-MAD, 10 runs (302 atoms): 1,193 to 2,043 s each on 16 vCPUs (AMD EPYC).", "r²SCAN relaxation of the stack in the DFT code, 10 runs (392 atoms): 319 to 809 s each on 16 vCPUs (AMD EPYC, Intel Xeon)."]}